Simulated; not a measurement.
{"formula": "CuTe", "space_group": "Pmmn", "property": "sound speeds, the Debye temperature, and rough estimates of the thermal conductivity", "method": {"name": "Christoffel's equation for sound, starting from the crystal as relaxed in rev-vdW-DF2", "program": "VASP 6.6.1", "run_in": "rev-vdW-DF2", "by_quantity": ["Debye temperature, longitudinal speed of sound, transverse speed of sound: rev-vdW-DF2, from the elastic constants"], "in_general": "The elastic constants, from strained cells in the ground state's own method, give the speeds and the Debye temperature. Cahill's model gives the conductivity of a glass, and Slack's formula a rough one for the crystal, with no scattering calculated and the anharmonicity guessed from Poisson's ratio. In our test on 51 measured crystals, with r²SCAN's elastic constants, Slack's was typically off by a factor of 2.6, either way. The ground state's own program gives the stresses. Our own scripts fit the elastic constants to them, and apply the published formulas."}, "structure": {"origin_choice": 2, "cell": {"a": 3.215, "b": 4, "c": 7.06}, "sites": [["Cu", "2a", 0.25, 0.25, 0.0397], ["Te", "2b", 0.25, 0.75, 0.2764]], "relaxed_in": "rev-vdW-DF2", "starting_structure": "a measured one from the Crystallography Open Database"}, "values": {"longitudinal_sound_speed_of_a_polycrystal_in_km/s": 2.79, "shear_sound_speed_of_a_polycrystal_in_km/s": 1.56, "Debye_mean_of_the_sound_speeds_in_km/s": 1.7, "highest_sound_speed_in_any_direction_in_km/s": 3.56, "lowest_sound_speed_in_any_direction_in_km/s": 1.23, "acoustic_impedance_of_a_polycrystal_in_MRayl": 19.5, "Debye_temperature_from_the_elastic_constants_in_K": 179, "least_lattice_thermal_conductivity_at_300_K_by_Cahill's_model_in_W/(m_K)": 0.4, "lattice_thermal_conductivity_at_300_K_by_Slack's_formula_in_W/(m_K)": null}, "notes_on_the_results": {"notes": ["Sound, from the elastic constants by VASP's rev-vdW-DF2: in a polycrystal 2.79 km/s lengthwise and 1.56 in shear, from a bulk modulus of 31.4 GPa, a shear modulus of 17.1 GPa and a density of 6.99 g/cm³. Its acoustic impedance is 19.5 MRayl.", "The three waves' speeds in km/s are 2.91, 1.76 and 1.23 along a; 3.56, 1.76 and 1.67 along b; 2.22, 1.67 and 1.23 along c. Over all directions they range from 1.23 to 3.56.", "Debye temperature: 179 K, from a mean speed of 1.70 km/s, which is over the single crystal's directions and weights the slowest waves most.", "Cahill's model gives 0.40 W/(m K) at 300 K for the conductivity that its lattice would have as a glass, which is roughly the least that it could have.", "In rev-vdW-DF2 it is a metal, whose electrons carry and scatter heat, so Slack's estimate is left out."]}, "run_times": {"this_calculation": ["The learned potential PET-OMat, finite-difference Hessian to precondition DFT's relaxation, 6 runs (4 atoms): 9 to 12 s each on 4 vCPUs (AMD EPYC), summing to 65 s.", "VASP, rev-vdW-DF2 relaxation in a fixed cell for the elastic constants, 6 runs (4 atoms, 4,554 k-points): from 15 min (4 steps) to 36 min (3 steps) on 16 vCPUs, summing to 2.2 h.", "Together these used 35 vCPU-hours."]}}